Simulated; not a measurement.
{"series": "Si2H6* + Br* → SiH3SiH2* + HBr* on NbSi₂(10-12)", "what_changes": "the layer that covers the face", "about": "These values are gathered from the members' own records, and the series may have further members that aren't given here. A pair of members is compared in the methods that have both. The methods disagree on it if two put it in opposite orders, each by more than any stated margin, and it's otherwise too close to tell if one is within that margin. Signs are counted likewise. A percentage is null where the mean size is within the margin. Agreement between methods doesn't show that they're right.", "quantities": [{"quantity": "the top above the reactants, in eV", "methods_and_checks": ["Plane-wave PAW DFT. rev-vdW-DF2 made the structures and vibrations, from starts that learned potentials proposed, and r²SCAN+rVV10, optB88-vdW and RPBE are single points on those structures. optB88-vdW is close kin to rev-vdW-DF2, so their agreement shows little. RPBE has no dispersion, so it binds large fragments too weakly, to the slab and to each other. A star marks what is adsorbed. Energies are electronic, with no zero-point energy unless they say so. PET-MAD ran with D3 dispersion. A covered cell keeps its whole layer, and no barrier to getting through that is counted. Against 15 barriers of small molecules on Ru, Rh, Ir and NiAl, derived from measurements (three are those of functionals that match molecular beams, one of them RPBE), the mean absolute error was 0.41 eV (46% of the mean size) in rev-vdW-DF2, 0.50 (55%) in r²SCAN+rVV10, 0.35 (39%) in optB88-vdW and 0.16 (18%) in RPBE. On average rev-vdW-DF2 put the 7 from the gas 0.56 eV (77%) too low, the 5 splittings on the surface 0.29 eV (31%) too low and the 3 recombinations 0.28 eV (22%) too high. In rev-vdW-DF2, 29 differences between them of over 0.2 eV (0.87 on average) were 58% off, and 86% had the right sign. So rev-vdW-DF2 missed our pass mark (0.2 eV and 25%, with differences under 50% off and 85% right in sign). RPBE met it. Trends between faces are barely tested. No measured case had a halogen, a precursor or a large ligand, or was on Mo or a silicide. That check is of clean faces. Among spectators only two values were checked, water's binding among O on Ru and CO's barrier to burning among O on Rh (with 0.44 of a layer, against the measured 0.5), and the mean absolute error was 0.18 eV (20% of the mean size) in rev-vdW-DF2, 0.33 (37%) in r²SCAN+rVV10, 0.18 (21%) in optB88-vdW and 0.27 (30%) in RPBE. These are too few for a pass."], "members": [{"member": "none", "note": "The Si–H distance is already 2.02 Å in the minimum before this saddle, which is past what counts as a bond.", "r²SCAN+rVV10": 1.69, "optB88-vdW": 1.52, "RPBE": 1.45}, {"member": "Br*, 10 in the cell, or 6.5 a nm²", "note": "Its own record lists doubts. ", "rev-vdW-DF2": 2.08, "r²SCAN+rVV10": 2.29, "optB88-vdW": 2.28, "RPBE": 2.65}]}]}